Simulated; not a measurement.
{"formula": "TlAgNpCl6", "space_group": "P-31c", "property": "magnetic ground state among collinear orders", "method": {"name": "r²SCAN+rVV10", "program": "dft", "known_error": "On compounds of Ce, Yb and the actinides in our tests, it told rightly whether a magnet has a net moment or is an antiferromagnet in 29 of 41, and gave moments to 30 of 43 that have no magnetic order."}, "notes": ["The moments are spins alone, and a site's is that within a sphere whose radius is about 0.4 of its atom's shortest bond.", "The values with spin–orbit coupling rest on a further run, with no atom moved and the spins started along c. All the others leave it out. A small change in an actinide's spin doesn't show that the coupling matters little.", "A partly filled 5f shell has several states in r²SCAN, and a calculation can end in one that is up to 0.1 eV per atom above the lowest, with another gap and another ranking of the magnetic orders.", "The moments on neptunium are the spins alone, without the orbital moment, which opposes the spin and is usually as large or larger. The real moments on neptunium, and their order, may be quite different, or they may vanish.", "r²SCAN puts the filled 5f levels of neptunium too high and the empty ones too low, so the real gap may be much wider than r²SCAN's, as it was by 1.5 to 2 eV in our tests of three dioxides."], "caution": "Some of these results are doubtful; see the notes after them.", "structure": {"cell": {"a": 6.845, "c": 13.734}, "sites": [["Tl", "2b", 0, 0, 0], ["Ag", "2c", "1/3", "2/3", 0.25], ["Np", "2d", "2/3", "1/3", 0.25], ["Cl", "12i", 0.0131, 0.3692, 0.6379]], "relaxed_in": "r²SCAN+rVV10", "starting_structure": "a calculated one from the Alexandria database"}, "values": {"magnetic_order": "ferromagnetic", "kind_of_order_is_decided_in_this_method": false, "net_moment_μB_per_formula_unit": 3.0, "magnetisation_T": 0.13, "site_moments_μB": {"Np": 2.88}, "with_spin_orbit": {"sizes_of_spin_moments_μB": {"Np": 2.73}, "net_spin_moment_μB_per_formula_unit": 2.87}, "without_it_on_the_same_k_points": {"sizes_of_spin_moments_μB": {"Np": 2.88}, "net_spin_moment_μB_per_formula_unit": 3.0}, "list_of_orders": [{"order": "parallel spins", "energy_meV_per_magnetic_atom": 0}, {"order": "spins opposed in none of the Np–Np pairs at 6.84 Å and half at 7.92 Å", "energy_meV_per_magnetic_atom": 0.1}, {"order": "spins opposed in none of the Np–Np pairs at 6.84 Å and all at 7.92 Å", "energy_meV_per_magnetic_atom": 0.1}, {"order": "spins opposed in 2/3 of the Np–Np pairs at 6.84 Å and 2/3 at 7.92 Å", "energy_meV_per_magnetic_atom": 0.2}]}, "ground_state": {"method": "r²SCAN+rVV10", "program": "dft", "energy_above_hull_meV_per_atom": 27}, "notes_on_the_results": {"notes": ["By their coarse meshes of k-points, the list's energies can be several meV off.", "The lowest orders that were compared lie within 1 meV per magnetic atom of each other, so in this method the crystal would order only below about 10 K, if at all, unless other pairs of spins couple more strongly.", "The magnetic order is undecided, since the lowest states are too close to rank with confidence. One of them has opposed spins and no net moment, and the values are for another.", "This is the lowest state found from seven collinear starts. The list's distances and energies, per Np, are from rougher runs with fewer k-points, on the structure relaxed from parallel spins. The gap depends on the order: in r²SCAN+rVV10 and on the same k-points, another state, with opposed spins and no net moment, has a gap that is 0.06 eV wider. The list leaves out further states, from +0.2 up."]}}